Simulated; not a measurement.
{"guest": "Ta", "face": "PtSi(011)", "about": "Ta in place of Si, from the face inwards. That bears on whether it gathers at the face of a growing film of PtSi, or is buried in it. The face was cut from the crystal with a = 5.66, b = 3.63, c = 5.97 Å, with Si outermost.", "method": "Plane-wave PAW DFT in VASP 6.6.1, with its usual datasets at 450 eV. rev-vdW-DF2 made the structures, from the proposals of the learned potential PET-MAD. RPBE, BEEF-vdW and r²SCAN+rVV10 are single points on those, with all lengths scaled to each one's own lattice. The face is an ideal one, in a small cell with no other defect, and energies are electronic unless they say otherwise. The slab is Pt32Si32, 11.3 Å thick with its lowest 20 atoms held, in a cell of 0.79 nm² by 24.9 Å. Its k-mesh is 3×3 for structures and 4×4 shifted for energies, which are extrapolated from a Gaussian smearing of 0.2 eV, and have a dipole correction. The slab's runs have no spin, and each state was tested for a magnet from one start in rev-vdW-DF2. As the clean slab relaxed, an atom moved by 0.34 Å from the ideal cut. Against rev-vdW-DF2's, lengths are +0.7% in RPBE, +0.5% in BEEF-vdW, -0.5% in r²SCAN+rVV10. The guest is counted from solid Ta, and the atom that it replaces from solid Si, which needn't be in equilibrium with this compound.", "search": "One Si atom was replaced in each of 4 of its planes. At each site, PET-MAD relaxed 32 starts up to 1.5 Å off the site, and DFT the lowest one or two that stayed within 2.4 Å of it and left the other atoms on theirs. Any structure in which whole planes of the film had slid was set aside, even if lower, since these values are for the unfaulted film. The guest may be lower between the atoms, on top of the face, or where a neighbour has filled the site, none of which is sought here, and nor is any barrier.", "known_errors": ["Our check against measurements, mostly quoted ones, had only lone atoms in pure metals, with no halogen and only two on a lattice site. It added the interstitials' zero-point energies. For the deepest H's energy against the enthalpy of solution in the bulk, in 14 cases (H), rev-vdW-DF2 was off by a mean 0.11 eV (24% of their mean size), and by 21% in the changes between them, which met our mark. The first figure is 42% in RPBE, 52% in BEEF-vdW and 23% in r²SCAN+rVV10. For the face's state against the deepest, beside the enthalpy of segregation, in 15 cases (C, S, Si and H), rev-vdW-DF2 was off by a mean 0.29 eV (23% of their mean size), and by 56% in the changes between them, which missed our mark. The first figure is 25% in RPBE, 25% in BEEF-vdW and 30% in r²SCAN+rVV10. Those on a lattice site were off by 0.70 eV (50%) and 0.75 eV (79%), against measurements that we had marked beforehand as weak.", "In random samples, the differences between a case's states and tops moved by a mean 0.01 eV (1% of their mean size) and at most 0.10 eV, in 174 cases, with two more k-points each way in rev-vdW-DF2. Lone atoms' formation energies then moved by a mean 0.01 eV (1% of their mean size) and at most 0.14 eV, in 171 cases. The Bader charges' grid wasn't tested.", "Our DFT code, a second code with its own datasets, differed on the energies between states and tops by a mean 0.02 eV (1% of their mean size) and at most 0.14 eV, in 122 cases, and in r²SCAN+rVV10 by a mean 0.02 eV (1% of their mean size) and at most 0.15 eV, in 122 cases. It didn't repeat the formation energies.", "On lattice sites, a larger slab moved those differences in rev-vdW-DF2 by a mean 0.11 eV (13% of their mean size) and at most 0.53 eV, in 18 cases, and the formation energies by a mean 0.09 eV (5% of their mean size) and at most 0.59 eV, in 20 cases.", "Between the atoms, a larger slab moved those differences in rev-vdW-DF2 by a mean 0.08 eV (4% of their mean size) and at most 0.37 eV, in 9 cases, and the formation energies by a mean 0.05 eV (4% of their mean size) and at most 0.20 eV, in 9 cases.", "With three times the starts, on the same potential, 1 of 119 states and 1 of 15 tops were new or over 0.05 eV lower."], "sites": [{"site_under_the_outermost_atoms_Å": 0.0, "the_guest_lies": "beside or over the vacancy, rather than in it", "formation_energy_eV": {"rev-vdW-DF2": 2.46, "RPBE": 2.28, "BEEF-vdW": 2.29, "r²SCAN+rVV10": 2.5, "range": "0.22 eV, 9% of their mean size", "signs": "agree"}, "energy_over_that_at_5.1_Å_eV": {"rev-vdW-DF2": 0.59, "RPBE": 0.49, "BEEF-vdW": 0.41, "r²SCAN+rVV10": 0.56, "range": "0.18 eV, 35% of their mean size", "signs": "agree"}, "in_rev-vdW-DF2": {"move_off_the_site_Å": 1.0, "height_over_the_clean_face's_outermost_atoms_Å": -0.51, "nearest_neighbours_Å": {"Pt": [2.48, 2.57, 2.75], "Si": [2.51, 2.57, 2.96]}, "bader_charge_e": 1.24, "largest_move_of_a_film_atom_Å": 1.5, "it_and_its_neighbours_Å": "Ta 0.00 0.00 -0.51; Pt -0.90 2.20 0.19; Si 1.73 0.85 -2.12; Pt -2.12 -1.31 -1.12; Si -1.02 0.25 -2.86; Pt 2.34 -1.30 -1.12; Si -2.81 0.76 0.05"}}, {"site_under_the_outermost_atoms_Å": 1.9, "the_guest_lies": "in the site", "formation_energy_eV": {"rev-vdW-DF2": 1.73, "RPBE": 1.67, "BEEF-vdW": 1.77, "r²SCAN+rVV10": 1.76, "range": "0.10 eV, 6% of their mean size", "signs": "agree"}, "energy_over_that_at_5.1_Å_eV": {"rev-vdW-DF2": -0.14, "RPBE": -0.12, "BEEF-vdW": -0.11, "r²SCAN+rVV10": -0.18, "range": "0.07 eV, 51% of their mean size", "signs": "agree"}, "in_rev-vdW-DF2": {"move_off_the_site_Å": 0.24, "height_over_the_clean_face's_outermost_atoms_Å": -1.96, "nearest_neighbours_Å": {"Pt": [2.54, 2.57, 2.61, 2.64, 2.64, 2.77], "Si": [2.84, 2.96]}, "bader_charge_e": 1.53, "largest_move_of_a_film_atom_Å": 0.4, "it_and_its_neighbours_Å": "Ta 0.00 0.00 -1.96; Pt 0.96 -2.04 -0.80; Pt -2.27 0.65 -0.95; Pt -0.53 -0.80 -4.39; Pt 0.07 2.49 -1.11; Pt 2.24 0.72 -0.78; Pt 0.83 1.79 -3.91; Si -1.32 -1.44 0.10; Si -2.72 -0.34 -3.08"}}, {"site_under_the_outermost_atoms_Å": 3.1, "the_guest_lies": "in the site", "formation_energy_eV": {"rev-vdW-DF2": 1.54, "RPBE": 1.44, "BEEF-vdW": 1.52, "r²SCAN+rVV10": 1.58, "range": "0.14 eV, 9% of their mean size", "signs": "agree"}, "energy_over_that_at_5.1_Å_eV": {"rev-vdW-DF2": -0.33, "RPBE": -0.34, "BEEF-vdW": -0.37, "r²SCAN+rVV10": -0.36, "range": "0.04 eV, 11% of their mean size", "signs": "agree"}, "in_rev-vdW-DF2": {"move_off_the_site_Å": 0.35, "height_over_the_clean_face's_outermost_atoms_Å": -2.8, "nearest_neighbours_Å": {"Pt": [2.52, 2.6, 2.66, 2.66, 2.66, 2.71], "Si": [2.99, 3.04]}, "bader_charge_e": 1.61, "largest_move_of_a_film_atom_Å": 0.5, "it_and_its_neighbours_Å": "Ta 0.00 0.00 -2.80; Pt -0.71 -0.89 -0.55; Pt -2.15 0.47 -4.18; Pt 1.66 0.94 -0.94; Pt 0.29 2.30 -4.10; Pt 1.06 -2.11 -4.03; Pt 2.43 0.41 -3.92; Si -1.11 -1.62 -5.05; Si 0.35 -2.82 -1.72"}}, {"site_under_the_outermost_atoms_Å": 5.1, "the_guest_lies": "in the site", "formation_energy_eV": {"rev-vdW-DF2": 1.87, "RPBE": 1.79, "BEEF-vdW": 1.88, "r²SCAN+rVV10": 1.95, "range": "0.16 eV, 9% of their mean size", "signs": "agree"}, "in_rev-vdW-DF2": {"move_off_the_site_Å": 0.38, "height_over_the_clean_face's_outermost_atoms_Å": -5.03, "nearest_neighbours_Å": {"Pt": [2.54, 2.55, 2.6, 2.67, 2.68, 2.87], "Si": [2.85, 3.01]}, "bader_charge_e": 1.53, "largest_move_of_a_film_atom_Å": 0.59, "it_and_its_neighbours_Å": "Ta 0.00 0.00 -5.03; Pt 2.00 -0.70 -3.64; Pt 0.43 0.72 -7.44; Pt -1.19 2.03 -3.93; Pt -2.48 -0.50 -4.16; Pt -0.35 -2.42 -3.94; Si 1.05 1.58 -2.91; Pt -1.81 -1.12 -6.97; Si -0.47 2.75 -6.15"}}], "doubts": ["Some of these results are doubtful; see the notes after them."], "notes_on_the_results": {"doubts": ["The state at 0.0 Å has one of the film's atoms 1.5 Å off its site, so its energy includes that rearrangement."]}, "run_times": ["a search with the learned potential PET-MAD, 5 runs (64 atoms): 42 to 215 s each on 16 vCPUs (AMD EPYC, Intel Xeon).", "rev-vdW-DF2 single point on a slab in our DFT code, 5 runs (64 atoms): 28 to 140 s each on 16 vCPUs (AMD EPYC, Intel Xeon).", "r²SCAN+rVV10 single point on a slab in our DFT code, 5 runs (64 atoms): 88 to 330 s each on 16 vCPUs (AMD EPYC, Intel Xeon)."]}